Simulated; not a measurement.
{"formula": "LaPd6Te2", "space_group": "I4mm", "property": "Bader charges", "method": {"name": "r²SCAN, with Bader's analysis of the density", "program": "our DFT code", "known_error": "In our tests on over 100 crystals, our DFT code's and VASP's mean charges of an element differed by 0.01 e in the median, and by about 0.3 e at most, in perchlorates, where our DFT code's match a calculation with all the electrons."}, "notes": ["Sites are numbered by element in the order of the structure's list, and are given only where an element's atoms differ by 0.05 e or more.", "A Bader charge is not an oxidation state: in a salt it's usually smaller, and in an alloy it also counts how the atoms share the space.", "Our own script averages the atoms' charges, and gives any maximum of the density on a bond between two like atoms of a non-metal or metalloid to those atoms.", "Electrons between the atoms, as in an electride, count as an atom's unless the density has a maximum there.", "The values leave out spin–orbit coupling."], "values": {"mean_charges_e": {"La": 1.47, "Pd": -0.3, "Te": 0.18}, "charges_of_unlike_sites_e": {"Pd1": -0.1, "Pd2": -0.51, "Pd3": -0.31, "Pd4": -0.3}, "mean_basin_volumes_Å3": {"La": 18.0, "Pd": 18.5, "Te": 27.3}}, "structure": {"cell": {"a": 4.165, "c": 21.148}, "sites": [["La", "2a", 0, 0, 0], ["Pd", "2a", 0, 0, 0.1993], ["Pd", "2a", 0, 0, 0.4979], ["Pd", "4b", 0, 0.5, 0.0998], ["Pd", "4b", 0, 0.5, 0.3982], ["Te", "2a", 0, 0, 0.3219], ["Te", "2a", 0, 0, 0.683]], "relaxed_in": "r²SCAN", "starting_structure": "a calculated one, made by putting other elements into a structure from the Materials Project or the Crystallography Open Database and relaxing it with the learned potential PET-OMat"}, "ground_state": {"method": "r²SCAN", "program": "our DFT code", "energy_above_hull_meV_per_atom": 95, "magnetic_order": "none"}, "run_times": {"this_property": ["Our DFT code, r²SCAN single point with Bader charges (9 atoms, 576 k-points): 42 s on 4 vCPUs (AMD EPYC)."]}}